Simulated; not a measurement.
{"formula": "Sc6CO2N2", "space_group": "C2/m", "property": "electric field gradients and quadrupole couplings", "method": {"name": "r²SCAN", "program": "dft", "known_error": "In our tests on 74 crystals, 83 quadrupole couplings of various elements lay typically 10% from the measured ones, and within 25% four times in five, though small ones can be far off."}, "notes": ["The gradients are for atoms at rest. Vzz is the tensor's principal value of largest size. A coupling is the size of eQVzz/h, for the isotope's tabulated quadrupole moment Q (Stone, IAEA, INDC(NDS)-0833, 2021). A site's number counts its element's sites in the structure's order."], "caution": "Some of these results are doubtful; see the notes after them.", "values": {"sites": {"Sc1": {"Vzz_1e21_V_per_m2": -1.68, "asymmetry": 0.36, "Vzz_axis": "towards a neighbouring C", "isotope": "45Sc", "quadrupole_coupling_size_MHz": 8.93, "highest_NQR_line_MHz": 1.89}, "Sc2": {"Vzz_1e21_V_per_m2": -1.55, "asymmetry": 0.36, "Vzz_axis": "towards a neighbouring C", "isotope": "45Sc", "quadrupole_coupling_size_MHz": 8.26, "highest_NQR_line_MHz": 1.75}, "C": {"Vzz_1e21_V_per_m2": 0.59, "asymmetry": 0.55}, "O": {"Vzz_1e21_V_per_m2": -0.8, "asymmetry": 0.3, "isotope": "17O", "quadrupole_coupling_size_MHz": 0.495, "highest_NQR_line_MHz": 0.146}, "N": {"Vzz_1e21_V_per_m2": 0.84, "asymmetry": 0.22, "isotope": "14N", "quadrupole_coupling_size_MHz": 0.414, "highest_NQR_line_MHz": 0.334}}}, "structure": {"cell": {"a": 5.544, "b": 9.63, "c": 5.532, "beta": 109.49}, "sites": [["Sc", "4i", 0.2477, 0, 0.7646], ["Sc", "8j", 0.2404, 0.1721, 0.2389], ["C", "2a", 0, 0, 0], ["O", "4h", 0, 0.1667, 0.5], ["N", "4g", 0, 0.333, 0]], "relaxed_in": "r²SCAN", "starting_structure": "a calculated one from the Alexandria database"}, "ground_state": {"method": "r²SCAN", "program": "dft", "energy_above_hull_meV_per_atom": 13, "magnetic_order": "none"}, "notes_on_the_results": {"notes": ["At C, O and N, a coarser mesh of k-points may change the gradient by up to a quarter, or by 0.04 × 10²¹ V/m² where it is small."]}, "run_times": {"this_property": ["r²SCAN single point with electric field gradients, 2 runs (11 atoms): 11 s (600 k-points) and 19 s (1,584 k-points) on 16 vCPUs (AMD EPYC)."]}}